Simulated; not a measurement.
{"formula": "Fr5Pt3N3", "space_group": "P-62m", "property": "band gap", "method": {"name": "HSE06, without phonons or spin–orbit coupling, but for the values that name the coupling", "program": "dft", "known_error": "In our tests HSE06 closed several narrow gaps, of up to 0.3 eV, and an optical one of 0.75 eV. A zero can also be false where the real crystal has a lower symmetry."}, "notes": ["The calculation keeps the crystal's symmetry, so it could miss a gap that needs orbitals or charges to order, or atoms to pair.", "The remaining notes are on the crystal's structure and ground state.", "Nearly all the compounds of Fr from which the hull is built are copies of like elements' compounds, so a missing competing phase is likelier than usual."], "structure": {"cell": {"a": 10.167, "c": 3.762}, "sites": [["Fr", "2c", "1/3", "2/3", 0], ["Fr", "3f", 0.2609, 0, 0], ["Pt", "3g", 0.6328, 0, 0.5], ["N", "3f", 0.6323, 0, 0]], "relaxed_in": "r²SCAN+rVV10", "starting_structure": "a guess, made by putting other elements into another crystal's structure, with its cell estimated from like compounds, by learned potentials and a fit to DFT's volumes"}, "values": {"band_gap_eV": 0.0, "band_gap_with_spin_orbit_eV": 0.0}, "ground_state": {"method": "r²SCAN+rVV10", "program": "dft", "energy_above_hull_meV_per_atom": 0, "band_gap_eV": 0.0, "band_gap_with_spin_orbit_eV": 0.0, "magnetic_order": "none"}, "notes_on_the_results": {"notes": ["When HSE06 is made self-consistent with spin–orbit coupling, there is still no gap."]}, "run_times": {"this_property": ["HSE06 single point with band energies, 2 runs (11 atoms): 32 s (54 k-points, bands at 4 k-points) and 38 s (24 k-points, bands at 3 k-points) on 32 vCPUs (Intel Xeon).", "HSE06 single point, 2 runs (11 atoms): 12 s (24 k-points) and 29 s (54 k-points) on 16 vCPUs.", "r²SCAN+SOC single point with band energies (11 atoms, 144 k-points, with a search for the band edges over many further k-points): 18 min on 16 vCPUs (Intel Xeon).", "HSE06+SOC single point with band energies (11 atoms, 54 k-points, bands at 1 k-point): 8.3 h on 8 vCPUs (Intel Xeon).", "r²SCAN single point, 2 runs (11 atoms): 27 s (54 k-points) and 73 s (325 k-points) on 4 vCPUs (Intel Xeon).", "r²SCAN single point with band energies (11 atoms, 176 k-points, bands at 100 k-points): 50 s on 16 vCPUs (Intel Xeon).", "Together these used 73 vCPU-hours."]}}